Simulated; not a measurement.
{"formula": "CdZnTeSe", "space_group": "R3m", "property": "Raman spectrum", "method": {"name": "harmonic modes at Γ, from force constants by displacements in r²SCAN+rVV10, and Born charges and Raman tensors by perturbation theory in r²SCAN, with Placzek's formula for a powder's areas at 532 nm and 300 K, off resonance", "program": "The DFT code, with our own scripts for the modes, their symmetries and their areas", "known_error": "In our tests on 40 insulators, half of 110 measured Raman lines were met within 1.4%, and nine in ten within 7%; the line of largest area was the one that is measured strongest in 8 of 10 crystals (whose spectra we took from memory), and no efficiency was set against a measured one."}, "notes": ["Strongest means of largest area. Widths aren't calculated, and a narrow line may stand taller.", "Only a few kinds of bond are examined in naming a mode's motion, so it may also stretch others.", "Stability away from Γ wasn't calculated.", "The values leave out spin–orbit coupling.", "The remaining notes are on the crystal's structure and ground state.", "Without spin–orbit coupling, a narrow gap in r²SCAN+rVV10 of a compound of Sb, Te, Hg or Tl can be too wide as well as too narrow.", "With spin–orbit coupling a gap in r²SCAN+rVV10 is usually too narrow, so it needn't be nearer the real one than the gap without."], "caution": "Some of these results are doubtful; see the notes after them.", "values": {"lines_allowed_by_symmetry": 6, "strongest_line_cm-1": 153, "strongest_line_percent_of_area": 34, "strongest_line_efficiency_1e-9_per_cm_per_sr": 71, "total_efficiency_1e-9_per_cm_per_sr": 210, "lines": [{"frequency_cm-1": 38, "symmetry": "E", "area_percent_of_strongest": null, "kinetic_energy_and_motion": "Cd 34%, Te 31%, Zn 18%"}, {"frequency_cm-1": 134, "symmetry": "A1", "area_percent_of_strongest": 55, "kinetic_energy_and_motion": "Cd 51%, Se 26%, Zn 22%"}, {"frequency_cm-1": 153, "symmetry": "A1", "area_percent_of_strongest": 100, "kinetic_energy_and_motion": "Te 66%, Cd 20%"}, {"frequency_cm-1": 173, "symmetry": "E", "area_percent_of_strongest": 49, "kinetic_energy_and_motion": "Se 60%, Cd 35%"}, {"frequency_cm-1": 177, "symmetry": "E", "area_percent_of_strongest": 13, "kinetic_energy_and_motion": "Zn 60%, Te 34%"}, {"frequency_cm-1": 209, "symmetry": "A1", "area_percent_of_strongest": 77, "kinetic_energy_and_motion": "Zn 52%, Se 48%; stretches Zn–Se"}], "optical_modes_by_where_symmetry_allows_them": {"Raman and infrared": "3A1 + 3E"}, "mean_electronic_permittivity": 7.12}, "structure": {"cell": {"a": 4.308, "c": 21.078}, "sites": [["Cd", "3a", 0, 0, 0], ["Zn", "3a", 0, 0, 0.4918], ["Te", "3a", 0, 0, 0.8666], ["Se", "3a", 0, 0, 0.3761]], "relaxed_in": "r²SCAN+rVV10", "starting_structure": "a calculated one from the Alexandria database"}, "ground_state": {"method": "r²SCAN+rVV10", "program": "dft", "energy_above_hull_meV_per_atom": 32, "magnetic_order": "none"}, "notes_on_the_results": {"notes": ["Its lines under 50 cm⁻¹ aren't counted among the strongest, in the shares or in the efficiencies. They lie close to the laser's own line, and their areas go nearly as the inverse square of an unsure frequency. As calculated, and in percent of the strongest line above 50 cm⁻¹, the area is 567 at 38 cm⁻¹.", "The line at 209 cm⁻¹ is 77% as strong as the strongest, so the calculation's error could make them change places.", "In the vibration at 153 cm⁻¹, with the largest move of an atom taken as 0.1 Å, the first-order changes of length include +0.05 Å for Zn–Te (2.64 Å long) and −0.16 Å for Cd–Te (2.81 Å long).", "With a least direct gap of only 1.18 eV in r²SCAN+rVV10, the Raman strengths are rough, and in our test a gap of 1.2 eV gave ZnO the wrong strongest line. They grow fast as a gap narrows, so any error in the gap shows in them, and a laser of 2.33 eV that is near the real gap, or above it, gives other strengths, by resonance.", "Polar modes are given at their transverse frequencies, with only the Raman area that is scattered within about 15 cm⁻¹ of those. Their longitudinal and oblique waves scatter at other frequencies, up to 230 cm⁻¹, and are left out of the lines, the total and the shares."]}, "run_times": {"this_property": ["r²SCAN+rVV10 finite-difference Γ-point phonons with their ground state (4 atoms, 196 k-points): 38 s on 16 vCPUs (Intel Xeon).", "r²SCAN DFPT permittivity and Born charges with their ground state (4 atoms, 196 k-points, 784-point k-mesh for the density and further k-points of its own for the field's response): 2.0 min on 4 vCPUs (AMD EPYC).", "r²SCAN DFPT Raman tensors and χ⁽²⁾ with their ground state (4 atoms, 6×6×6 k-mesh, 13×13×13 k-mesh for the density and further k-points of its own for the field's response): 4.3 min on 16 vCPUs (AMD EPYC).", "Together these used 87 vCPU-minutes."]}}